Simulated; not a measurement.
{"formula": "CaBi4Si3O13", "space_group": "P6_3", "property": "band gap under pressure", "method": {"name": "r²SCAN, from cells of slightly less and more volume with the shape and atoms relaxed, at 0 K", "program": "dft", "known_error": "In our tests of r²SCAN on nine mostly stiff crystals without moments, the gap's dE/d ln V was on average 1.0 eV from the measured one and its dE/dP 7 meV per GPa, though a soft crystal's error per GPa can be many times that."}, "notes": ["The slopes leave out spin–orbit coupling, which can change them.", "The remaining notes are on the crystal's structure and ground state.", "With spin–orbit coupling a gap in r²SCAN is usually too narrow, so it needn't be nearer the real one than the gap without."], "caution": "Some of these results are doubtful; see the notes after them.", "values": {"gap_slope_with_pressure_meV_per_GPa": -0.8, "gap_slope_with_log_volume_eV": 0.07, "least_direct_gap_slope_with_log_volume_eV": -1.14, "hydrostatic_bulk_modulus_GPa": 82.9}, "structure": {"cell": {"a": 9.638, "c": 7.073}, "sites": [["Ca", "2b", "1/3", "2/3", -0.0031], ["Bi", "2b", "1/3", "2/3", 0.4762], ["Bi", "6c", 0.0167, 0.2409, 0.7284], ["Si", "6c", 0.0259, 0.6194, 0.7608], ["O", "2a", 0, 0, 0.1712], ["O", "6c", 0.0759, 0.7428, 0.9411], ["O", "6c", 0.0928, 0.7469, 0.5828], ["O", "6c", 0.1272, 0.5265, 0.7651], ["O", "6c", 0.1649, 0.5032, 0.2512]], "relaxed_in": "r²SCAN", "starting_structure": "a guess, made by putting other elements into another crystal's structure, and relaxing or resizing it with learned potentials"}, "ground_state": {"method": "r²SCAN", "program": "dft", "energy_above_hull_meV_per_atom": 9, "band_gap_eV": 3.99, "band_gap_with_spin_orbit_eV": 3.28, "magnetic_order": "none"}, "notes_on_the_results": {"notes": ["With 2% less and more volume (steps of 0.02 in ln V), and the shape and atoms relaxed, the pressure changes by +1.78 and −1.53 GPa, which is a bulk modulus of 82.9 GPa. Each 1% of volume changes a by 0.31% and c by 0.37%.", "The r²SCAN gap changes by 0 meV when squeezed and by +3 meV when stretched, so dE/d ln V is 0.07 eV and dE/dP is −0.8 meV per GPa. The two sides differ, so that slope is rough.", "The least direct gap changes by +23 meV when squeezed and by −22 meV when stretched, so its dE/d ln V is −1.14 eV and its dE/dP is 13.8 meV per GPa.", "A slope of under 1 eV in the volume is within the method's error, so even its sign is unsure.", "The remaining notes are on the crystal's structure and ground state.", "The ground state's band edges weren't searched for again with spin–orbit coupling, so its gap with that may be too wide.", "Without spin–orbit coupling, a wide gap in r²SCAN of an oxide of Bi is typically within about 10% of the measured edge of absorption."]}, "run_times": {"this_property": ["r²SCAN relaxation in a fixed cell, 5 runs (42 atoms, 96 k-points): from 51 s (4 steps) to 1.8 min (6 steps) on 16 vCPUs, summing to 6.8 min.", "r²SCAN single point with band energies, 3 runs (42 atoms, 36 k-points, bands at 23 k-points): 19 to 37 s each on 16 vCPUs, summing to 80 s.", "Together these used 2.2 vCPU-hours."]}}